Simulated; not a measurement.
{"formula": "Y8PtP3Te4", "space_group": "R-3m", "property": "Bader charges", "method": {"name": "r²SCAN+rVV10, with Bader's analysis of the density", "program": "our DFT code", "known_error": "In our tests on over 100 crystals, our DFT code's and VASP's mean charges of an element differed by 0.01 e in the median, and by about 0.3 e at most, in perchlorates, where our DFT code's match a calculation with all the electrons."}, "notes": ["A Bader charge is not an oxidation state: in a salt it's usually smaller, and in an alloy it also counts how the atoms share the space.", "Our own script averages the atoms' charges, and gives any maximum of the density on a bond between two like atoms of a non-metal or metalloid to those atoms.", "Electrons between the atoms, as in an electride, count as an atom's unless the density has a maximum there.", "The values leave out spin–orbit coupling."], "caution": "The crystal's structure or ground state is in some doubt; see the notes after the results.", "values": {"mean_charges_e": {"Y": 1.76, "Pt": -2.35, "P": -2.03, "Te": -1.41}, "mean_basin_volumes_Å3": {"Y": 15.9, "Pt": 35.6, "P": 31.9, "Te": 39.6}}, "structure": {"cell": {"a": 8.304, "c": 20.942}, "sites": [["Y", "6c", 0, 0, 0.2627], ["Y", "18h", 0.1671, 0.8329, 0.5956], ["Pt", "3a", 0, 0, 0], ["P", "9e", 0.5, 0, 0], ["Te", "3b", 0, 0, 0.5], ["Te", "9d", 0.5, 0, 0.5]], "relaxed_in": "r²SCAN+rVV10", "starting_structure": "a calculated one from the Alexandria database"}, "ground_state": {"method": "r²SCAN+rVV10", "program": "our DFT code", "energy_above_hull_meV_per_atom": 53, "magnetic_order": "ferromagnetic", "kind_of_order_is_decided_in_this_method": false}, "notes_on_the_results": {"notes": ["The remaining notes are on the crystal's structure and ground state.", "The magnetic order is undecided, since a rougher run with opposed spins, which are slight within the atomic spheres, ended near or below parallel spins and wasn't followed up. DFT often gives a metal weak moments that the real one lacks, so this one's may not be real."]}, "run_times": {"this_property": ["Our DFT code, r²SCAN+rVV10 single point with Bader charges (16 atoms, 8×8×8 k-mesh, spin-polarised): 2.2 min on 16 vCPUs (Intel Xeon)."]}}